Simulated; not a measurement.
{"material": "amorphous Ta₅₅Al₃₄Ba₁₁ oxide", "family": "optical oxide films and glasses", "design": {"base": "Ta", "second": "Ba", "second_percent": 11, "third": "Al", "third_percent": 34, "fourth": null, "fourth_percent": 0}, "nominal_atomic_percent": {"Al": 11.35, "Ba": 3.67, "O": 66.61, "Ta": 18.36}, "method": "One cell of this glass, which learned potentials quenched from the melt and DFT then relaxed. One cell's values scatter about the glass's. Springs kept the hot anions from pairing. So fast a quench leaves more disorder than a real glass has, and the composition may really crystallise or unmix. VASP then calculated the cells in r²SCAN+rVV10 at one k-point, without spin. A cell counts as relaxed if no force is over 0.15 eV/Å. A learned potential proposes how the ions follow a strain or a field, and directions in which it slides are pinned. That can leave one cell's modulus a fifth too high. The moduli are Voigt's averages, an upper bound. Neighbours are counted within 1.32 times the cation's usual distance to its three nearest anions, and their means are over the cations. The mean bond length averages each kind of bond's median. The formation energy is from the elements' crystals and molecules, whose runs had their own cutoff and k-meshes, with no correction. The electrons' responses are plain r²SCAN's. The spectrum is of independent electrons on a finer mesh, with the empty bands raised by HSE06's shift. Tauc's line is fitted where α is 30,000 to 200,000 per cm, and no gap is given where it ends well below the cells' lowest transitions. The index is at 633 nm, from ε∞ in a finite field, with that spectrum's dispersion.", "check_against_measurements": {"summary": "Against measurements on dense films and bulk glasses of oxides and oxynitrides, this method's mean error, and its root-mean-square error in a change, were: density 1% low and 5% (45 cases); Young's modulus 18% low and 21% (29 cases); index 1% high and 3% (34 cases); dielectric constant κ 3% low and 37% (76 cases); Tauc gap 13% low and 23% (31 cases, and 1 with no value). Over amorphous materials of all sorts, they were 1% high and 2% for 50 bond lengths, and 1% high and 13% for 53 coordination numbers. No formation energy or thermal conductivity was compared.", "properties": {"density": {"bar": "met", "least_change_taken_as_resolved": "12%"}, "Young's modulus": {"bar": "missed, with an error in a change of 21% (23% among films), against a bar of 11% and 64% for predicting no change", "least_change_taken_as_resolved": "26%"}, "refractive index": {"bar": "missed, with an error in a change of 4.1% among films, against a bar of 3.5% and 19% for predicting no change", "least_change_taken_as_resolved": "7%"}, "dielectric constant κ": {"bar": "missed, with an error in a change of 37% (45% among films), against a bar of 15% and 90% for predicting no change", "least_change_taken_as_resolved": "57%"}, "Tauc gap": {"bar": "missed, with an error in a change of 23%, against a bar of 9% and 39% for predicting no change", "least_change_taken_as_resolved": "26%"}, "mean bond length": {"bar": "missed, with an error in a change of 2.7% among films, against a bar of 2% and 22% for predicting no change", "least_change_taken_as_resolved": "4%"}, "mean coordination number": {"bar": "missed, with an error in a change of 13% (15% among films), against a bar of 10% and 69% for predicting no change", "least_change_taken_as_resolved": "17%"}}}, "atoms_in_the_cell": {"Al": 11, "Ba": 4, "O": 68, "Ta": 19}, "density_g_per_cm3": 6.28, "youngs_modulus_gpa": 77.332, "mean_coordination": 5.294, "mean_bond_length_angstrom": 2.045, "formation_energy_ev_per_atom": -3.128, "bulk_modulus_gpa": 69.199, "shear_modulus_gpa": 29.432, "failures": [], "structure_from_the_learned_potential": {"cubic_cell_side_angstrom": 11.303, "positions_angstrom": {"Al": [[1.307, 4.097, 3.223], [7.101, 7.693, 4.65], [0.49, 8.423, 10.88], [3.063, 7.051, 6.554], [4.136, 9.163, 4.162], [3.807, 1.883, 10.656], [9.021, 2.88, 8.978], [5.024, 1.539, 7.881], [9.346, 7.378, 6.694], [5.761, 5.523, 6.716], [10.276, 6.122, 9.176]], "Ba": [[9.564, 5.853, 1.797], [5.384, 8.952, 8.323], [10.946, 9.416, 4.643], [10.272, 0.054, 8.328]], "O": [[1.765, 4.71, 4.812], [7.612, 6.463, 3.457], [5.971, 6.49, 5.255], [10.475, 9.353, 0.394], [1.75, 2.461, 2.762], [6.233, 6.29, 8.163], [6.732, 3.786, 2.739], [2.087, 5.3, 2.167], [8.969, 2.434, 7.291], [1.436, 9.998, 6.741], [11.014, 4.881, 8.094], [9.32, 3.285, 0.802], [6.702, 7.696, 10.25], [8.883, 6.689, 8.215], [1.942, 8.882, 0.561], [4.536, 4.37, 4.417], [6.861, 4.223, 6.295], [3.482, 6.357, 0.31], [6.246, 5.468, 11.109], [10.326, 0.972, 2.751], [1.181, 1.402, 7.471], [2.415, 2.111, 9.625], [8.654, 2.416, 4.582], [7.862, 4.131, 9.214], [5.191, 6.248, 2.214], [1.047, 0.598, 4.659], [4.302, 1.607, 2.814], [3.622, 0.22, 11.158], [3.715, 3.373, 0.299], [10.144, 6.101, 5.707], [10.76, 2.645, 9.354], [9.207, 6.009, 10.566], [4.483, 3.06, 7.198], [6.6, 1.211, 7.26], [6.08, 9.059, 3.99], [2.906, 8.001, 8.077], [6.354, 10.608, 9.852], [8.935, 9.697, 2.733], [0.826, 3.654, 0.532], [5.211, 10.408, 1.81], [10.61, 8.557, 7.121], [0.856, 7.61, 3.259], [4.464, 8.704, 11.1], [10.709, 0.835, 0.313], [9.992, 0.343, 5.701], [0.231, 7.303, 9.415], [3.471, 8.558, 2.572], [6.096, 2.033, 4.763], [0.592, 6.893, 0.638], [8.386, 1.421, 9.768], [1.866, 3.931, 7.143], [1.886, 4.708, 9.725], [10.885, 3.726, 2.979], [6.764, 8.218, 1.451], [6.215, 1.673, 0.894], [3.974, 5.562, 6.716], [3.782, 8.145, 5.471], [0.839, 9.64, 9.46], [5.277, 1.805, 9.642], [1.313, 6.731, 6.589], [7.18, 0.375, 3.068], [3.843, 0.288, 7.458], [3.433, 10.767, 4.612], [8.263, 8.294, 5.729], [2.989, 1.999, 5.286], [11.059, 3.254, 5.626], [2.242, 10.988, 2.095], [7.992, 10.939, 0.639]], "Ta": [[5.524, 7.174, 0.389], [7.435, 5.917, 9.633], [6.129, 1.934, 2.877], [3.55, 10.004, 0.881], [2.284, 0.359, 6.394], [1.982, 7.31, 1.906], [1.172, 3.151, 8.766], [10.823, 2.546, 1.329], [6.947, 9.882, 2.393], [2.614, 0.911, 3.411], [2.483, 4.722, 0.201], [10.397, 1.741, 4.634], [1.06, 8.489, 8.005], [6.012, 5.334, 3.535], [9.743, 10.797, 1.271], [0.27, 5.026, 6.227], [7.443, 2.484, 6.126], [6.818, 0.863, 10.583], [3.409, 3.778, 5.856]]}}, "structure_relaxed_by_dft": {"cubic_cell_side_angstrom": 11.241, "positions_angstrom": {"Al": [[1.275, 4.108, 3.177], [7.02, 7.692, 4.704], [0.519, 8.323, 10.836], [3.029, 7.004, 6.515], [4.122, 9.14, 4.142], [3.826, 1.916, 10.587], [8.984, 2.834, 8.914], [5.03, 1.565, 7.813], [9.266, 7.344, 6.699], [5.723, 5.42, 6.702], [10.232, 6.036, 9.136]], "Ba": [[9.48, 5.847, 1.808], [5.371, 8.875, 8.267], [10.904, 9.318, 4.628], [10.193, 11.221, 8.286]], "O": [[1.742, 4.726, 4.762], [7.578, 6.504, 3.502], [5.901, 6.475, 5.286], [10.422, 9.206, 0.43], [1.654, 2.448, 2.78], [6.166, 6.156, 8.169], [6.741, 3.825, 2.729], [2.157, 5.258, 2.16], [8.959, 2.43, 7.215], [1.434, 9.927, 6.722], [10.91, 4.807, 8.019], [9.236, 3.256, 0.748], [6.665, 7.634, 10.174], [8.829, 6.635, 8.212], [1.933, 8.804, 0.6], [4.491, 4.37, 4.359], [6.886, 4.231, 6.144], [3.528, 6.356, 0.269], [6.296, 5.43, 11.172], [10.277, 0.954, 2.723], [1.134, 1.395, 7.418], [2.458, 2.11, 9.522], [8.609, 2.364, 4.485], [7.785, 4.041, 9.152], [5.139, 6.288, 2.254], [1.016, 0.563, 4.65], [4.245, 1.679, 2.769], [3.618, 0.265, 11.106], [3.698, 3.415, 0.259], [10.043, 6.096, 5.672], [10.703, 2.612, 9.343], [9.19, 5.893, 10.53], [4.524, 3.099, 7.127], [6.596, 1.189, 7.187], [6.022, 9.046, 4.022], [2.911, 7.928, 8.045], [6.334, 10.53, 9.785], [8.884, 9.654, 2.772], [0.84, 3.633, 0.493], [5.155, 10.383, 1.859], [10.538, 8.511, 7.106], [0.78, 7.498, 3.216], [4.466, 8.713, 11.029], [10.661, 0.79, 0.3], [9.879, 0.282, 5.677], [0.234, 7.224, 9.367], [3.441, 8.537, 2.576], [6.012, 2.027, 4.738], [0.701, 6.739, 0.579], [8.37, 1.361, 9.679], [1.831, 3.912, 7.068], [1.877, 4.707, 9.602], [10.796, 3.797, 2.886], [6.721, 8.224, 1.448], [6.173, 1.685, 0.88], [3.932, 5.527, 6.681], [3.697, 8.102, 5.413], [0.855, 9.56, 9.455], [5.286, 1.809, 9.567], [1.278, 6.697, 6.567], [7.151, 0.428, 3.05], [3.828, 0.325, 7.423], [3.412, 10.732, 4.602], [8.135, 8.294, 5.829], [2.951, 1.989, 5.266], [11.001, 3.228, 5.525], [2.199, 10.945, 2.078], [7.951, 10.866, 0.652]], "Ta": [[5.495, 7.149, 0.4], [7.404, 5.826, 9.623], [6.097, 1.987, 2.846], [3.529, 9.977, 0.88], [2.274, 0.352, 6.358], [2.01, 7.248, 1.93], [1.162, 3.104, 8.694], [10.753, 2.543, 1.291], [6.919, 9.863, 2.421], [2.605, 0.931, 3.387], [2.453, 4.755, 0.143], [10.361, 1.658, 4.608], [1.062, 8.417, 7.98], [5.99, 5.353, 3.552], [9.718, 10.7, 1.267], [0.237, 4.997, 6.16], [7.436, 2.461, 6.037], [6.806, 0.843, 10.522], [3.377, 3.78, 5.8]]}}, "run_times": ["melt and quench on the learned potential PET-MAD-S 1.6 (with VASP's single points, to correct its pressure), 6 runs (99 to 102 atoms): 6,246 to 14,477 s each on 4 vCPUs (AMD EPYC).", "r²SCAN+rVV10 relaxation in VASP, 6 runs (99 to 102 atoms): 476 to 2,094 s each on 16 vCPUs (AMD EPYC, Intel Xeon).", "r²SCAN response to a field in VASP, 4 runs (99 to 102 atoms): 2,259 to 3,225 s each on 16 vCPUs (AMD EPYC).", "r²SCAN+rVV10 force constants in VASP, 4 runs (99 to 102 atoms): 674 to 1,006 s each on 16 vCPUs (AMD EPYC, Intel Xeon).", "r²SCAN+rVV10 elastic constants in VASP, 6 runs (99 to 102 atoms): 828 to 1,656 s each on 16 vCPUs (AMD EPYC, Intel Xeon).", "HSE06 levels in VASP, 4 runs (99 to 102 atoms): 289 to 474 s each on 16 vCPUs (AMD EPYC, Intel Xeon).", "r²SCAN optical spectrum in VASP, 4 runs (99 to 102 atoms): 721 to 909 s each on 16 vCPUs (AMD EPYC, Intel Xeon)."]}